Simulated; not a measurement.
{"formula": "BiMgO2F", "space_group": "P2_1/m", "property": "spin–orbit splittings at the band edges", "method": {"name": "r²SCAN with spin–orbit coupling", "program": "dft", "known_error": "In our tests on 11 semiconductors with no atom heavier than tellurium, r²SCAN's split-off energies were typically 5% under the measured ones (in Carrier and Wei, arXiv:cond-mat/0403409), while its gaps are usually too narrow, and its spin splittings have had only one test against measurement (Sakano et al., arXiv:1205.3005)."}, "notes": ["The bands, and so the gap, were made self-consistent with spin–orbit coupling, with no atom moved.", "The crystal has an inversion, which with time reversal keeps every level twofold, so no band's spins are split.", "Coordinates of k are in the reciprocal axes of the conventional cell.", "The remaining notes are on the crystal's structure and ground state.", "With spin–orbit coupling a gap in r²SCAN is usually too narrow, so it needn't be nearer the real one than the gap without."], "values": {"r²SCAN_gap_without_the_coupling_eV": 4.19, "r²SCAN_gap_with_the_coupling_eV": 3.92, "valence_top_at": "Γ", "conduction_bottom_at": "near k = (0.28, 0, 0.23)", "valence_spin_splitting_meV": 0, "valence_spin_splitting_coefficient_α_eV_Å": 0, "conduction_spin_splitting_meV": 0, "conduction_spin_splitting_coefficient_α_eV_Å": 0}, "structure": {"cell": {"a": 5.001, "b": 3.94, "c": 7.48, "beta": 93.23}, "sites": [["Bi", "2e", 0.2401, 0.25, 0.1428], ["Mg", "2e", 0.1239, 0.25, 0.6303], ["O", "2e", 0.9758, 0.25, 0.8849], ["O", "2e", 1.0067, 0.25, 0.3667], ["F", "2e", 0.4993, 0.25, 0.6826]], "relaxed_in": "r²SCAN", "starting_structure": "a calculated one from the Open Quantum Materials Database"}, "ground_state": {"method": "r²SCAN", "program": "dft", "energy_above_hull_meV_per_atom": 37, "magnetic_order": "none"}, "notes_on_the_results": {"notes": ["Without the coupling, neither edge is a threefold level that lies clear of the other bands, so no split-off energy is given.", "The remaining notes are on the crystal's structure and ground state.", "Without spin–orbit coupling, a wide gap in r²SCAN of an oxide of Bi is typically within about 10% of the measured edge of absorption."]}, "run_times": {"this_property": ["r²SCAN+SOC single point with band energies (10 atoms, 72 k-points, with a search for the band edges over many further k-points): 12 s on 16 vCPUs (AMD EPYC)."]}}